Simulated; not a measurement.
{"property": "energy of a planar fault", "host": "Ni3Ga", "host_structure": "L1₂", "fault": "superlattice intrinsic stacking fault on (1 1 1), with a shift of 1/3[-1 -1 2]", "series": ["The superlattice intrinsic stacking fault on (1 1 1), with a shift of 1/3[-1 -1 2] in L1₂ crystals", "Planar faults in L1₂ Ni3Ga"], "definition": "The energy is the excess over the perfect crystal, for each unit of the fault's area. A negative energy means that the faulted crystal lies below the perfect one.", "method": "r²SCAN, with plane waves and PAW, in a periodic cell of 48 atoms with no vacuum, and one fault in its 24 Å. The learned potential PET-MAD relaxed 4 shaken starts, and 4 in cells doubled in the plane. r²SCAN relaxed the ideal structure, the potential's lowest and a shake of the best, with the atoms and the cell's third vector free. No atom was added or removed. The plane waves faded out smoothly about a cutoff of 480 eV, with Gaussian smearing of 0.2 eV, and energies are taken to zero width. It was relaxed on 8×8×2 (generalised) k-points, and its energy is on 16×16×4 (generalised). r²SCAN gives the perfect crystal a moment of up to 0.33 μB an atom, though it isn't a magnet, so every run was without spin. PBEsol, RPBE and LDA repeated it as single points on r²SCAN's structures, at 360, 360 and 360 eV. The structures were scaled by 0.998 for PBEsol, 1.023 for RPBE and 0.987 for LDA, which brings the pure host to that functional's own volume. There is no spin–orbit coupling, and no vibration or temperature. Neighbours are listed out to 3.05 Å, or to 1.22 times the nearest one's distance if that is more.", "known_errors": "This method missed its check against measurements. On 15 faults in eight ordered metals the median error was 41% (57 mJ/m²), 13 were too high, seven of them twofold or more, and only 52 of 75 pairs were in the right order. Cells half as long again moved 14 faults' energies by 1.2 mJ/m² (0.5%) on average, and at most by 9 (2.5%). A search with about three times the starts changed none of 19 boundaries drawn at random. A metal's expansion is an estimate, corrected by the finer mesh's stress and a guessed stiffness, and can differ by 0.05 Å from its relaxed structure's.", "fault_energy_mJ_per_m2": {"r2SCAN": -11.0, "PBEsol": -28.3, "RPBE": -24.1, "LDA": -39.6}, "agreement": "The methods agree on the sign. They span 28.6, or 111% of their mean size.", "at_the_fault_r2SCAN": {"energy_for_each_cell_of_the_plane_meV": -14.9, "area_of_that_cell_ang2": 21.65, "on_the_coarser_mesh_mJ_per_m2": -12.6, "expansion_along_the_normal_ang": -0.04, "nearest_inequivalent_atoms": [{"element": "Ga", "height_ang": -5.09, "neighbours_ang": "3 Ni at 2.495, 9 Ni at 2.500", "bader_charge_e": 0.46}, {"element": "Ni", "height_ang": -5.08, "neighbours_ang": "1 Ga at 2.489, 4 Ni at 2.495, 2 Ni at 2.499, 3 Ga at 2.501, 2 Ni at 2.506", "bader_charge_e": -0.15}, {"element": "Ga", "height_ang": -3.06, "neighbours_ang": "3 Ni at 2.489, 9 Ni at 2.501", "bader_charge_e": 0.45}, {"element": "Ni", "height_ang": -3.05, "neighbours_ang": "2 Ni at 2.483, 1 Ga at 2.486, 4 Ni at 2.497, 3 Ga at 2.500, 2 Ni at 2.501", "bader_charge_e": -0.15}, {"element": "Ni", "height_ang": -1.02, "neighbours_ang": "2 Ni at 2.474, 2 Ni at 2.483, 2 Ni at 2.490, 3 Ga at 2.501, 1 Ga at 2.508, 2 Ni at 2.526", "bader_charge_e": -0.15}, {"element": "Ga", "height_ang": -1.02, "neighbours_ang": "3 Ni at 2.486, 6 Ni at 2.500, 3 Ni at 2.508", "bader_charge_e": 0.42}]}, "starts_on_the_coarser_mesh_r2SCAN": [{"start": "the ideal structure", "atoms": 48, "energy_mJ_per_m2": -12.6, "sideways_move_from_the_ideal_ang": 0.0, "ended": "as the one given"}, {"start": "the potential's lowest", "atoms": 48, "energy_mJ_per_m2": -12.6, "sideways_move_from_the_ideal_ang": 0.0}, {"start": "a shake of the best", "atoms": 48, "energy_mJ_per_m2": -12.6, "sideways_move_from_the_ideal_ang": 0.0}], "perfect_crystal_r2SCAN": {"space_group": "Pm-3m (221)", "unstrained_cell_to_which_the_indices_refer": {"a_ang": 3.535, "b_ang": 3.535, "c_ang": 3.535, "alpha": 90.0, "beta": 90.0, "gamma": 90.0}, "bulk_modulus_at_fixed_shape_and_sites_GPa": 206, "atoms": [{"element": "Ni", "neighbours_ang": "4 Ga at 2.500, 8 Ni at 2.500", "bader_charge_e": -0.15}, {"element": "Ga", "neighbours_ang": "12 Ni at 2.500", "bader_charge_e": 0.46}]}, "structure_r2SCAN": {"space_group": "R-3m (166)", "cell_ang": [[5.0, 0.0, 0.0], [2.5, 4.33, 0.0], [-2.5, 1.443, 24.449]], "atoms_ang": ["Ni 3.749 3.608 1.042", "Ni 5.000 1.443 1.042", "Ni 6.250 3.608 1.042", "Ga 2.500 1.443 1.043", "Ni 3.749 0.722 3.084", "Ni 2.500 2.886 3.084", "Ni 1.250 0.722 3.084", "Ga 5.000 2.887 3.082", "Ni 1.249 2.165 5.126", "Ni 5.000 4.329 5.126", "Ni 3.750 2.165 5.126", "Ga 2.500 4.330 5.119", "Ni 3.747 3.610 7.165", "Ni 0.000 1.440 7.165", "Ni 1.253 3.610 7.165", "Ga 2.500 1.443 7.161", "Ni 3.750 0.721 9.201", "Ni 2.500 2.887 9.201", "Ni 1.249 0.721 9.201", "Ga 5.000 2.887 9.191", "Ni 1.263 2.157 11.227", "Ni 5.000 4.345 11.227", "Ni 3.737 2.157 11.227", "Ga 2.500 4.330 11.226", "Ni 1.237 5.059 13.266", "Ni 2.500 2.872 13.266", "Ni 3.763 5.059 13.266", "Ga 0.000 2.887 13.267", "Ni 1.249 2.165 15.292", "Ni 5.000 4.329 15.292", "Ni 3.750 2.165 15.292", "Ga 2.500 4.330 15.302", "Ni 3.753 3.606 17.328", "Ni 0.000 1.447 17.328", "Ni 1.247 3.606 17.328", "Ga 2.500 1.443 17.332", "Ni 1.251 5.051 19.367", "Ni 2.500 2.887 19.367", "Ni 3.749 5.051 19.367", "Ga 0.000 2.887 19.374", "Ni 1.250 2.165 21.409", "Ni 0.000 4.330 21.409", "Ni -1.250 2.165 21.409", "Ga 2.500 4.330 21.411", "Ni 3.750 3.608 23.451", "Ni 0.000 1.444 23.451", "Ni 1.250 3.608 23.451", "Ga 2.500 1.443 23.450"]}, "run_times": ["r²SCAN relaxation of the perfect crystal, in the DFT code (4 atoms): 32 s on 8 vCPUs (AMD EPYC).", "a search of a boundary's structures on the learned potential PET-MAD (48 atoms): 63 s on 16 vCPUs (Intel Xeon).", "r²SCAN relaxation of a fault, with single points of it and of the perfect crystal, in the DFT code (48 atoms): 985 s on 16 vCPUs (Intel Xeon).", "PBEsol search for the perfect crystal's volume, in the DFT code (4 atoms): 5 s on 8 vCPUs (AMD EPYC).", "PBEsol single points on r²SCAN's structures, in the DFT code (48 atoms): 185 s on 16 vCPUs (Intel Xeon).", "RPBE search for the perfect crystal's volume, in the DFT code (4 atoms): 9 s on 8 vCPUs (AMD EPYC).", "RPBE single points on r²SCAN's structures, in the DFT code (48 atoms): 175 s on 16 vCPUs (Intel Xeon).", "LDA search for the perfect crystal's volume, in the DFT code (4 atoms): 6 s on 8 vCPUs (AMD EPYC).", "LDA single points on r²SCAN's structures, in the DFT code (48 atoms): 177 s on 16 vCPUs (Intel Xeon)."]}